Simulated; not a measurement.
{"formula": "MnAlIrO6", "space_group": "P-31c", "property": "a calculation that gave no result", "of": {"calculation": "magnetocrystalline anisotropy", "settings": {"functional": "r2SCAN", "self-consistent": false}}, "method": {"name": "magnetocrystalline anisotropy, for the crystal as relaxed in r²SCAN+U (U = 1.7 eV on Mn)", "program": "dft"}, "notes": ["The remaining notes are on the crystal's structure and ground state.", "The magnetic orders were compared without spin–orbit coupling, which is strong on Ir, and can change which is lowest.", "r²SCAN+U can choose the wrong magnetic order, or give one to a crystal that really has none."], "caution": "The crystal's structure or ground state is in some doubt; see the notes after the results.", "structure": {"cell": {"a": 4.855, "c": 8.414}, "sites": [["Mn", "2b", 0, 0, 0], ["Al", "2c", "1/3", "2/3", 0.25], ["Ir", "2d", "2/3", "1/3", 0.25], ["O", "12i", 0.0103, 0.3425, 0.1271]], "relaxed_in": "r²SCAN+U (U = 1.7 eV on Mn)", "starting_structure": "a calculated one from the Alexandria database"}, "ground_state": {"method": "r²SCAN+U", "program": "dft", "energy_above_hull_meV_per_atom": 121, "magnetic_order": "ferrimagnetic"}, "notes_on_the_results": {"notes": ["The anisotropy is not settled, since the spins' response to spin–orbit coupling comes out unstable. An unstable response may be the method's fault, or the calculated collinear order may be no minimum.", "The remaining notes are on the crystal's structure and ground state.", "The crystal comes out as a metal with its U, which suits insulators: a U favours moments, and an order of charges or orbitals that would open a gap can be missed."]}, "run_times": {"this_calculation": ["r²SCAN single point with force-theorem magnetic anisotropy, stopped by an error, 3 runs (18 atoms, 320 k-points, spin-polarised): 37 to 67 s each on 16 vCPUs (AMD EPYC), summing to 2.4 min."]}}